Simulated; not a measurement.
{"formula": "V5Mn4Ru", "space_group": "P4/mmm", "property": "electric field gradients and quadrupole couplings", "method": {"name": "r²SCAN", "program": "dft", "known_error": "In our tests on 74 crystals, none a known magnet or with a U, 83 quadrupole couplings lay typically 10% from the measured ones, but small ones can be far off, and in four salts with nearly degenerate d orbitals Fe's Mössbauer splittings were mostly 1.6 to 3 times too large."}, "notes": ["The gradients are for atoms at rest. Vzz is the tensor's principal value of largest size. A coupling is the size of eQVzz/h, for the isotope's tabulated quadrupole moment Q (Stone, IAEA, INDC(NDS)-0833, 2021). A site's number counts its element's sites in the structure's order.", "The gradients are those of the magnetic state, whose order, uneven filling of the orbitals or slight distortion can give a site a gradient or an asymmetry that the structure's symmetry forbids. Where it makes a site's atoms differ, the largest is given. An NQR line leaves out the hyperfine field of that order, which would split it.", "The remaining notes are on the crystal's structure and ground state.", "r²SCAN can give a metal moments that are too large, or that the real one lacks, and can choose the wrong order.", "r²SCAN's large moments on V made several metals' volumes over 5% too large in our tests."], "caution": "Some of these results are doubtful; see the notes after them.", "structure": {"cell": {"a": 2.983, "c": 14.943}, "sites": [["V", "1a", 0, 0, 0], ["V", "2g", 0, 0, 0.1994], ["V", "2g", 0, 0, 0.3979], ["Mn", "2h", 0.5, 0.5, 0.0994], ["Mn", "2h", 0.5, 0.5, 0.2978], ["Ru", "1d", 0.5, 0.5, 0.5]], "relaxed_in": "r²SCAN", "starting_structure": "a calculated one from the Open Quantum Materials Database"}, "values": {"sites": {"V1": {"Vzz_1e21_V_per_m2": 0.08, "asymmetry": 0.0, "Vzz_axis": "along c", "isotope": "51V", "quadrupole_coupling_size_MHz": 0.104, "highest_NQR_line_MHz": 0.022}, "V2": {"Vzz_1e21_V_per_m2": 0.34, "asymmetry": 0.0, "Vzz_axis": "along c", "isotope": "51V", "quadrupole_coupling_size_MHz": 0.422, "highest_NQR_line_MHz": 0.091}, "V3": {"Vzz_1e21_V_per_m2": -0.23, "asymmetry": 0.0, "Vzz_axis": "along c", "isotope": "51V", "quadrupole_coupling_size_MHz": 0.286, "highest_NQR_line_MHz": 0.061}, "Mn1": {"Vzz_1e21_V_per_m2": -0.15, "asymmetry": 0.0, "isotope": "55Mn", "quadrupole_coupling_size_MHz": 1.17, "highest_NQR_line_MHz": 0.351}, "Mn2": {"Vzz_1e21_V_per_m2": -0.1, "asymmetry": 0.0, "isotope": "55Mn", "quadrupole_coupling_size_MHz": 0.796, "highest_NQR_line_MHz": 0.239}, "Ru": {"Vzz_1e21_V_per_m2": 2.54, "asymmetry": 0.0, "isotope": "101Ru", "quadrupole_coupling_size_MHz": 28.2, "highest_NQR_line_MHz": 8.47}}}, "ground_state": {"method": "r²SCAN", "program": "dft", "energy_above_hull_meV_per_atom": 9, "magnetic_order": "ferrimagnetic"}, "notes_on_the_results": {"notes": ["At V1, a coarser mesh of k-points changes the gradient by 9%.", "By Löwdin's projections, V1's d orbitals hold 3.94 electrons, and dxy + dx²−y² − (dxz + dyz)/2 − dz² is −0.01, with z along the axis of Vzz; V2's d orbitals hold 3.94 electrons, and dxy + dx²−y² − (dxz + dyz)/2 − dz² is 0.00, with z along the axis of Vzz; V3's d orbitals hold 3.87 electrons, and dxy + dx²−y² − (dxz + dyz)/2 − dz² is −0.01, with z along the axis of Vzz. These counts move charge from anions to cations, so they compare only between sites with like neighbours, and to about 0.03 electron. A positive imbalance makes Vzz more positive, but uneven p orbitals, which aren't counted, often outweigh it.", "At Mn1, Mn2 and Ru, a coarser mesh of k-points may change the gradient by up to a quarter, or by 0.04 × 10²¹ V/m² where it is small."]}, "run_times": {"this_property": ["r²SCAN single point with electric field gradients, 2 runs (10 atoms, spin-polarised): 64 s (1,350 k-points) and 90 s (2,888 k-points) on 16 vCPUs (AMD EPYC).", "r²SCAN single point (10 atoms, 676 k-points, spin-polarised): 91 s on 4 vCPUs (AMD EPYC).", "Together these used 47 vCPU-minutes."]}}